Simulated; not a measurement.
{"material": "amorphous Ta₅₀Y₅₀", "nominal_atomic_percent": {"Ta": 50.0, "Y": 50.0}, "how_its_cells_were_made": "The learned potential PET-MAD-S 1.6 cooled 6 melts of about 100 atoms (starting temperature 2200 to 2400 K) at 17 to 19 K/ps, with its pressure corrected to DFT's, to 45% of their starting temperature, and then to 300 K in a few ps. VASP, in r²SCAN at one k-point, without spin, then relaxed each glass's atoms and volume at 0 K. So fast a quench leaves more disorder than a real glass has, and the composition may really crystallise or unmix.", "cell": "Number 4 of 6. One cell's values scatter about the glass's.", "atoms_in_the_cell": {"Ta": 50, "Y": 50}, "structure": {"method": "A learned potential's quench, relaxed in r²SCAN by VASP.", "cubic_cell_side_angstrom": 13.65, "positions_angstrom": {"Ta": [[1.07, 1.28, 3.97], [9.02, 9.33, 5.25], [7.31, 6.42, 9.52], [6.05, 4.23, 10.72], [6.99, 0.28, 13.29], [12.55, 6.74, 1.86], [1.98, 2.4, 1.62], [0.61, 3.23, 8.7], [9.87, 11.19, 7.16], [12.34, 11.85, 8.22], [12.98, 0.84, 8.57], [2.59, 13.26, 2.03], [9.66, 6.28, 8.48], [8.37, 7.39, 3.03], [4.44, 1.21, 0.78], [1.23, 4.13, 6.27], [4.5, 3.87, 1.71], [2.11, 0.3, 12.89], [2.42, 3.95, 3.8], [10.37, 5.61, 3.06], [7.1, 5.3, 1.15], [1.56, 7.68, 0.9], [9.19, 6.6, 5.68], [10.43, 13.25, 9.62], [6.21, 3.21, 13.07], [8.71, 12.35, 11.66], [3.03, 12.19, 10.98], [6.78, 2.05, 1.87], [4.37, 12.21, 13.41], [7.28, 11.24, 0.08], [0.99, 12.16, 3.83], [8.14, 1.22, 3.94], [8.64, 10.48, 2.46], [8.31, 12.15, 4.65], [9.05, 9.06, 13.28], [13.21, 13.24, 5.85], [10.56, 8.64, 1.95], [9.64, 6.43, 0.41], [6.93, 10.73, 6.62], [7.11, 6.36, 12.31], [1.7, 5.18, 1.45], [8.49, 8.92, 8.11], [8.84, 13.24, 1.88], [7.86, 11.9, 8.95], [9.45, 7.34, 11.19], [11.37, 7.76, 4.4], [5.99, 12.24, 11.1], [4.63, 1.03, 11.55], [13.03, 2.19, 6.11], [1.98, 0.92, 10.07]], "Y": [[3.22, 10.07, 2.26], [3.94, 12.09, 5.37], [12.02, 5.25, 6.55], [13.15, 12.56, 11.15], [7.59, 1.32, 10.23], [11.24, 1.0, 3.59], [6.97, 9.34, 10.99], [10.35, 1.02, 12.58], [4.09, 5.09, 6.22], [6.93, 0.49, 6.54], [13.58, 9.49, 2.65], [4.09, 6.69, 2.93], [3.26, 8.84, 5.68], [2.88, 3.27, 12.36], [11.28, 11.35, 4.14], [0.84, 6.72, 4.31], [6.8, 4.66, 3.97], [5.95, 12.59, 2.6], [9.11, 4.27, 11.67], [1.25, 6.24, 11.79], [10.78, 2.95, 8.99], [4.33, 6.67, 9.76], [4.57, 1.82, 4.09], [12.16, 5.91, 10.19], [11.51, 8.46, 7.55], [6.35, 7.44, 6.63], [6.16, 9.33, 4.0], [12.21, 8.33, 12.87], [13.01, 3.84, 3.29], [13.34, 2.37, 11.46], [9.5, 3.05, 1.5], [1.39, 6.72, 7.94], [1.13, 11.05, 13.57], [7.3, 3.99, 7.73], [13.23, 0.34, 1.2], [3.7, 3.28, 9.1], [4.27, 6.03, 13.15], [12.24, 4.51, 13.6], [4.78, 13.48, 8.69], [1.7, 11.9, 8.07], [10.27, 0.51, 6.71], [6.24, 8.47, 0.83], [4.64, 10.01, 8.62], [2.34, 1.33, 6.75], [3.59, 9.3, 12.2], [9.61, 3.47, 5.34], [10.89, 11.47, 0.29], [10.53, 10.14, 10.32], [0.7, 9.35, 10.05], [0.19, 10.02, 6.01]]}}, "density": {"method": "The volume that VASP's r²SCAN gave after the learned potential's quench.", "known_error": "Against 31 measured amorphous metals it was 3% high on average, and its root-mean-square error in a change was 9%.", "g_per_cm3": 8.81}, "resistivity": {"method": "Calculated by the Kubo–Greenwood formula, in r²SCAN without spin, by our plane-wave PAW DFT code, at 500 eV on a shifted 3×3×3 mesh. The formula's delta function is broadened to a half-width of 0.1 eV at 1/e of its height. The conductivity is averaged over the axes. The structure is VASP's relaxed one, with no thermal motion, so the temperature enters only by the Fermi function. Spin–orbit coupling, localisation beyond the cell, and a real sample's impurities, voids and surfaces are left out.", "known_error": "It narrowly missed our bar on 93 measured amorphous metals with under 40% of Mn, Fe and Co. It was about 10% low on average, and the root-mean-square error of the logarithm was 26% (32% among films), against 53% for one constant. By a split made afterwards, the 71 that are based on transition metals give 21% against 28%, with 83% of clearly different pairs in the right order, where our bar is 85%. All ten that measure over 300 µΩ cm came out at 0.4 to 0.7 of that. Only one of the 93 held nitrogen, and none was a boride or phosphide of an early transition metal.", "at_300_k_microohm_cm": 190.0, "at_other_broadenings_microohm_cm": {"0.05 eV": 192.0, "0.2 eV": 187.0, "0.4 eV": 178.0}, "notes_on_the_results": {"cautions": ["Among the checked alloys that were calculated at 100 to 200 µΩ cm, one constant did as well as this method (22%), so a small difference from another such alloy may not be real."]}}, "density_of_states": {"method": "Our sums over the same levels, in r²SCAN without spin, by our plane-wave PAW DFT code, each broadened by exp(−x²/s²) with s = 0.15 eV, and counting both spins.", "known_error": "It wasn't checked against measurements. A measured Sommerfeld coefficient is larger than the bare one, by the electrons' coupling to vibrations and spins.", "at_the_fermi_level_per_ev_and_atom": 1.1}, "run_times": ["r²SCAN ground state and Kubo–Greenwood sums in our DFT code (100 atoms): 599 s on 16 vCPUs (AMD EPYC)."]}